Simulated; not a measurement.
{"formula": "Li7TaO6", "space_group": "R3", "property": "core-level shift in X-ray photoemission", "of": {"line": "Ta 4f", "reference": "tantalum, in space group 229"}, "method": {"name": "r²SCAN without spin–orbit coupling, with a core electron taken out of one atom in a supercell of 112 atoms, and the valence electrons relaxed (ΔSCF). Our own script subtracts the reference crystal's result", "program": "VASP 6.6.1, with our DFT code and pydefect 0.10.1 for a charged supercell's images", "known_error": "In our tests on 16 lines of oxides with a gap, 11 shifts were 0.4 to 1.5 eV above the measured ones, by 1.1 on average, and the others, which were Ti's and those of the narrow-gap Bi₂O₂Se, were up to 0.8 below them."}, "notes": ["The hole leaves the supercell charged. The screening part includes a correction of +0.64 eV for its periodic images, with the electrons' permittivity of 3.2 to 3.3 that our DFT code gives in r²SCAN.", "Counted from the valence band's top, as the known error's measurements of such crystals are too, a shift tells as much of that top as of the atom's charge. Counted from the Fermi level, as most spectra are, the line would lie higher by up to that top's real distance from the conduction band. The top is r²SCAN's, whose error differs between kinds of state, so a small shift between two crystals with unlike tops may be the functional's.", "A positive shift is a higher binding energy than the reference's. The initial-state part is from the level's depth in the ground state, and the screening part is positive where the hole is screened less well than in the reference. Satellites, vibrations and surfaces are left out.", "The level's depth is from the crystal's own cell, and the screening part from two runs of the supercell with the same settings, with the hole and without. There the hole's atom is a species of its own, and the others may have softer PAW files.", "The reference was calculated at its measured structure.", "The remaining notes are on the crystal's structure and ground state.", "In a wide-gap oxide of Ti, V, Nb, Ta, Mo or W, the gap in r²SCAN is typically 0 to 15% below the measured edge of absorption, by our tests."], "structure": {"cell": {"a": 5.516, "c": 14.576}, "sites": [["Li", "3a", 0, 0, 0], ["Li", "9b", 0.0061, 0.3893, 0.4619], ["Li", "9b", 0.0161, 0.729, 0.5641], ["Ta", "3a", 0, 0, 0.3476], ["O", "9b", 0.0487, 0.6766, 0.095], ["O", "9b", 0.0556, 0.3538, 0.9322]], "relaxed_in": "r²SCAN", "starting_structure": "a calculated one from the Materials Project"}, "values": {"binding_energy_from_the_valence_band_top_eV": 23.52, "binding_energy_shift_eV": 1.92, "initial_state_part_eV": -0.32, "screening_part_eV": 2.24, "counted_from": "the valence band's top", "reference_counted_from": "the Fermi level"}, "ground_state": {"method": "r²SCAN", "program": "our DFT code", "energy_above_hull_meV_per_atom": 35, "magnetic_order": "none"}, "run_times": {"this_property": ["Our DFT code, r²SCAN DFPT permittivity and Born charges with their ground state (14 atoms, 4×4×4 k-mesh, 4×4×4 k-mesh for the field's response in a reduced basis): 65 s on 16 vCPUs (Intel Xeon).", "pydefect, image-charge correction: 2 s on 4 vCPUs (AMD EPYC).", "Its runs, timed or not, include those on its reference."]}}